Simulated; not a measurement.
{"formula": "CePt2B", "space_group": "P6_222", "property": "surface energy and work function", "of": {"face": "(1 0 -1 0)", "terminations": ["half a plane of Pt, with CeB at 0.73 Å beneath it as cut", "half a plane of Pt, with Pt at 0.73 Å beneath it as cut"]}, "method": {"name": "r²SCAN on a slab", "program": "dft", "known_error": "In our r²SCAN tests on four faces of Fe and Ni, work functions were 0.25 to 1.0 eV too low, and Fe's mean surface energy matched measurement; other magnets' are untested."}, "notes": ["The slab was started in the crystal's magnetic order, and no other was tried at the face.", "Its f electrons can settle in other orbitals than the crystal's, which isn't checked directly. In our tests that moved a metal's surface energy by about 0.1 J/m², and made an oxide's far too high.", "The surface stress is rough: in our test on one face of a metal, it went from 0.8 to 1.9 N/m with the mesh and the thickness.", "The moments are sizes, for each element's outermost atoms, however deep those lie. Each is within a sphere whose radius is about 0.4 of its atom's shortest bond, so a change in that bond at the face changes the value by that alone.", "The cut leaves half of one plane on each side, and a face that ends in a whole plane can have very different values.", "The slab's two sides differ, so its energy and stress are their means, and any pair of numbers is in the order of the terminations.", "The slab is bare and stoichiometric. A learned potential (PET-OMat) chose its cut and starting positions, from which r²SCAN relaxed it, with its middle held. A reconstruction may have been missed, and no other thickness was tried.", "The values leave out spin–orbit coupling.", "The remaining notes are on the crystal's structure and ground state.", "r²SCAN leaves the 4f electron of trivalent Ce at the Fermi level, which can make an insulator a metal. A partly filled 4f shell has several states in r²SCAN, and a calculation can end in one that is up to 0.1 eV per atom above the lowest.", "r²SCAN can give a metal moments that are too large, or that the real one lacks, and can choose the wrong order."], "caution": "Some of these results are doubtful; see the notes after them.", "values": {"mean_surface_energy_J_per_m2": 1.49, "work_function_eV": [3.62, 3.92], "mean_tensile_surface_stress_averaged_over_directions_N_per_m": 1.1, "outer_atoms_move_out_from_slab_middle_A": [{"Pt": -0.35}, {"Pt": -0.22}], "moment_within_spheres_of_topmost_atoms_μB": [{"Ce": 1.01}, {"Ce": 1.0}], "their_moment_within_spheres_in_the_crystal_μB": [{"Ce": 0.92}, {"Ce": 0.92}]}, "structure": {"cell": {"a": 5.481, "c": 7.972}, "sites": [["Ce", "3c", 0.5, 0, 0], ["Pt", "6i", 0.1533, 0.3066, 0], ["B", "3d", 0.5, 0, 0.5]], "relaxed_in": "r²SCAN", "starting_structure": "a measured one from the Crystallography Open Database", "slab": {"atoms": 36, "thickness_A": 14.2, "surface_cell": {"a": 5.48, "b": 7.97, "gamma": 90.0}}}, "ground_state": {"method": "r²SCAN", "program": "dft", "energy_above_hull_meV_per_atom": 0, "magnetic_order": "ferromagnetic", "kind_of_order_is_decided_in_this_method": false}, "notes_on_the_results": {"notes": ["Those differ slightly, which adds to the error of any difference between the runs, and can by itself fail a check.", "The cut breaks 22.9 Ce–Pt (3.10 to 3.29 Å), 9.2 Ce–B (3.05 Å), 4.6 Ce–Ce (3.82 Å), 4.6 Pt–B (2.12 Å) and 4.6 Pt–Pt (2.91 Å) bonds per nm², for the two new faces together.", "Another cut of this face gives 1.58 J/m², as the mean of its two sides.", "The remaining notes are on the crystal's structure and ground state.", "The magnetic order is undecided, since the lowest states are too close to rank with confidence.", "The magnetic order is in doubt, since the runs that ranked the orders may have filled the orbitals differently.", "Spin–orbit coupling takes the ground state's density of states at the Fermi level from 0.36 to 0.04 per eV per atom."]}, "run_times": {"this_property": ["The learned potential PET-OMat, first guess at the structure, which DFT may not use (12 atoms): 8 s on 4 vCPUs (Intel Xeon).", "The learned potential PET-OMat, screening and relaxations of candidate slabs, 4 runs (at most 96 atoms): from 57 s (1 face) to 4.3 min (13 faces) on 16 vCPUs, summing to 9.1 min.", "r²SCAN relaxation in a fixed cell, 2 runs (36 atoms, spin-polarised, cell with vacuum): 5.5 min (28 k-points, 8 steps) and 6.5 min (35 k-points, 5 steps) on 16 vCPUs (AMD EPYC).", "r²SCAN single point, 3 runs (spin-polarised): from 11 s (12 atoms, 960 k-points) to 18 s (36 atoms, 60 k-points, cell with vacuum) on one H100 GPU, summing to 41 s.", "r²SCAN single point, 2 runs (spin-polarised): 36 s (12 atoms, 900 k-points) and 5.5 min (36 atoms, 70 k-points, cell with vacuum) on 16 vCPUs (AMD EPYC).", "r²SCAN single point (12 atoms, 980 k-points, spin-polarised): 10 min on 4 vCPUs (Intel Xeon 6975P-C).", "r²SCAN relaxation in a fixed cell, with its SCF unconverged, 5 runs (spin-polarised, cell with vacuum): from 29 min (36 atoms, 35 k-points) to 3.4 h (72 atoms, 20 k-points) on 16 vCPUs, summing to 8.8 h.", "r²SCAN relaxation in a fixed cell, with its SCF unconverged (72 atoms, 14 k-points, spin-polarised, cell with vacuum): 7.1 min on one H100 GPU.", "r²SCAN relaxation in a fixed cell, out of memory, 2 runs (72 atoms, spin-polarised, cell with vacuum): 2 s (20 k-points) and 3 s (14 k-points) on 32 vCPUs (AMD EPYC).", "r²SCAN relaxation in a fixed cell (24 atoms, 49 k-points, spin-polarised, cell with vacuum, 5 steps): 14 min on 16 vCPUs (AMD EPYC).", "r²SCAN relaxation in a fixed cell (48 atoms, 28 k-points, spin-polarised, cell with vacuum, 5 steps): 12 min on one H100 GPU.", "r²SCAN relaxation in a fixed cell (36 atoms, 35 k-points, spin-polarised, cell with vacuum, 5 steps): 2.8 h on 32 vCPUs (Intel Xeon).", "r²SCAN single point, with its SCF unconverged, 2 runs (spin-polarised, cell with vacuum): 23 min (24 atoms, 100 k-points) and 1.7 h (36 atoms, 70 k-points) on 16 vCPUs (AMD EPYC).", "r²SCAN single point, 2 runs (spin-polarised, cell with vacuum): 42 min (24 atoms, 100 k-points) and 2.3 h (36 atoms, 70 k-points) on 32 vCPUs (Intel Xeon).", "r²SCAN single point (48 atoms, 60 k-points, spin-polarised, cell with vacuum): 8.0 min on one H100 GPU.", "Together these used 371 vCPU-hours and 28 min of an H100.", "These runs were for 7 cuts of its faces together."]}}